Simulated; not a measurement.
{"formula": "CaV5O7", "space_group": "P2_1/m", "property": "band gap", "method": {"name": "HSE06, without phonons or spin–orbit coupling", "program": "dft", "known_error": "In our tests on seven magnetic oxides of Ti or V, HSE06's gap was 0.9 to 2.2 eV wider than the measured one."}, "notes": ["Whether the gap is direct is judged in the zone of the magnetic cell, which is twice as large as the crystal's primitive cell and folds its bands.", "HSE06 can hold up moments and open a false gap in a compound that is really a metal, as many with one d electron or a mixed valence are.", "The remaining notes are on the crystal's structure and ground state.", "r²SCAN+U can choose the wrong magnetic order, or give one to a crystal that really has none.", "With a U, an order of the d orbitals can distort a crystal far more than it really does."], "values": {"band_gap_eV": 1.13, "gap_type": "direct", "least_direct_gap_eV": 1.13, "sizes_of_the_largest_moments_within_atomic_spheres_μB": {"V": 2.13}}, "structure": {"cell": {"a": 3.032, "b": 17.737, "c": 5.237, "beta": 106.18}, "sites": [["Ca", "2e", 0.1971, 0.25, 0.4231], ["V", "2a", 0, 0, 0], ["V", "4f", 0.2753, 0.574, 0.5434], ["V", "4f", 0.4494, 0.1504, 0.922], ["O", "2e", 0.5359, 0.25, 0.078], ["O", "4f", 0.0897, 0.1095, 0.1769], ["O", "4f", 0.1888, 0.6724, 0.3358], ["O", "4f", 0.3654, 0.0384, 0.7354]], "relaxed_in": "r²SCAN+U (U = 1 eV on V)", "starting_structure": "a calculated one from the Materials Project"}, "ground_state": {"method": "r²SCAN+U", "program": "dft", "energy_above_hull_meV_per_atom": 17, "band_gap_eV": 0.11, "magnetic_order": "antiferromagnetic"}, "notes_on_the_results": {"notes": ["The remaining notes are on the crystal's structure and ground state.", "The crystal's relaxation began in space group Cmc2_1 with 26 atoms in the primitive cell, and didn't keep that symmetry."]}, "run_times": {"this_property": ["HSE06 single point with band energies, 2 runs (52 atoms, 12 k-points, spin-polarised): 92 s (bands at 2 k-points) and 1.8 min (bands at 5 k-points) on 32 vCPUs (AMD EPYC)."]}}